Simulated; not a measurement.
{"step": "CH2OH* → CH2* + OH*", "face": "NiAl(100)", "about": "Part of a network of reactions for the thermal atomic layer deposition of NiAl on itself. The slab was cut from the crystal at rev-vdW-DF2's lattice (a = 2.881 Å), and is 8.6 Å thick, with its lowest 57% of atoms held and Al outermost. In rev-vdW-DF2 its surface energy is 26% above that of the lowest face that was tried, (110), at chemical potentials midway between those of the film's equilibria with its two neighbouring solids. In rev-vdW-DF2's tests of this slab with Cl, CO and an adatom, a finer k-mesh than the energies' moved an energy of adsorption by up to 0.02 eV (1.4%), a wider cell (where the site was the same) by 0.007 eV (0.4%), and more held layers by 0.03 eV (1.9%), where the percentages are of those energies' mean size.", "method": "Plane-wave PAW DFT in our DFT code. rev-vdW-DF2 made the structures and vibrations, from starts that learned potentials proposed, and r²SCAN+rVV10, optB88-vdW and RPBE are single points on those structures. optB88-vdW is close kin to rev-vdW-DF2, so their agreement shows little, and RPBE has no dispersion, so it binds large fragments too weakly. A star marks what is adsorbed. Each fragment is alone in its cell on a clean face, where a film that grows is crowded and rough. Energies are electronic, with no zero-point energy unless they say so. The slab is Al48Ni36, with its lowest 48 atoms held, in a cell of 1.00 nm² by 25 Å, with a dipole correction. Its k-mesh is 2×2 shifted for structures and 3×3 shifted for energies, which are extrapolated from a Gaussian smearing of 0.2 eV. Each energy had a search for lower electronic states. rev-vdW-DF2's also tested for a magnet, and the other methods have spin only where it found one. Wavenumbers are with the slab held still, so by the reduced mass the stretch of a bond to one of its atoms is too low, by up to about half where that atom is much the lighter. Reactants and products are each at their lowest found, and apart, from runs that aren't among those timed here. Atoms count as bonded within 1.22 times the sum of their covalent radii plus 0.1 Å, and hollows of different stacking aren't told apart.", "search": "The learned potential PET-MAD began 18 scans and 40 guesses with the bonds half made, and refined the lowest, which it also tried at 24 other places. Another learned potential climbed from 32 copies of the lowest tops. DFT tried 1 of the lowest paths, and a lower one may exist. Moves between sites and conformers are taken to be faster than the step. One calculator jumped between all these structures, which is the likely cause of any warning on its trajectory's energy.", "known_errors": ["Against 15 barriers of small molecules on Ru, Rh, Ir and NiAl, derived from measurements (three are those of functionals that match molecular beams, one of them RPBE), the mean absolute error was 0.41 eV (46% of the mean size) in rev-vdW-DF2, 0.50 (55%) in r²SCAN+rVV10, 0.35 (39%) in optB88-vdW and 0.16 (18%) in RPBE. On average rev-vdW-DF2 put the 7 from the gas 0.56 eV (77%) too low, the 5 splittings on the surface 0.29 eV (31%) too low and the 3 recombinations 0.28 eV (22%) too high. In rev-vdW-DF2, 29 differences between them of over 0.2 eV (0.87 on average) were 58% off, and 86% had the right sign. So rev-vdW-DF2 missed our pass mark (0.2 eV and 25%, with differences under 50% off and 85% right in sign). RPBE met it. Trends between faces are barely tested. No measured case had a halogen, a precursor or a large ligand, or was on Mo or a silicide.", "A random 162 steps were searched again on PET-MAD alone, about three times as hard and from another seed. In rev-vdW-DF2 its top was over 0.1 eV lower (about 14% of a typical barrier) in 24, and that much higher in 11. Only 10 of the lower ones were converged saddles that lead to the products, and those were at most 0.5 eV lower.", "As a test of the program alone, VASP made r²SCAN+rVV10 single points on the same structures for 1099 steps of smaller fragments without spin. Its barriers differed from our DFT code's by a mean 0.004 eV (0.6% of their mean size), and by at most 0.03."], "outcome": "The top is a saddle that was converged on DFT's forces, with a negative curvature along its mode. DFT relaxations from its two sides gave the structures before and after it. Those could stop at 0.05 eV/Å, so either may be a shelf and no true minimum.", "top_above_the_reactants_eV": {"rev-vdW-DF2": 0.52, "r²SCAN+rVV10": 0.62, "optB88-vdW": 0.45, "RPBE": 0.5, "range": "0.17 eV, 33% of their mean size (0.17 eV without RPBE)"}, "reaction_energy_eV": {"rev-vdW-DF2": -1.85, "r²SCAN+rVV10": -1.89, "optB88-vdW": -1.94, "RPBE": -1.84, "range": "0.10 eV, 5% of their mean size (0.09 eV without RPBE)", "signs": "agree"}, "rates": {"about": "By transition-state theory, at kT/h over the highest in free energy of the top and the two sides, with no tunnelling, diffusion or count of equivalent paths. Where two fragments meet, a constant is per site, and is to be multiplied by both coverages. The adsorbate's atoms vibrate harmonically on a rigid slab, with imaginary modes and those under 50 cm⁻¹ raised to that, which understates the entropy of what is loosely bound.", "°C": [200, 300, 400], "forward": {"rev-vdW-DF2_zero_point_change_to_the_top_eV": -0.12, "rev-vdW-DF2_prefactor_over_the_top_at_300_°C_per_s": "2.0e+13", "log10_rate_constant_per_s": {"rev-vdW-DF2": [8.9, 9.7, 10.3], "r²SCAN+rVV10": [7.9, 8.9, 9.6], "optB88-vdW": [9.6, 10.4, 10.9], "RPBE": [9.1, 9.9, 10.5], "range": [1.7, 1.5, 1.3], "range_without_RPBE": [1.7, 1.5, 1.3]}}, "backward": {"rev-vdW-DF2_zero_point_change_to_the_top_eV": -0.04, "rev-vdW-DF2_prefactor_over_the_top_at_300_°C_per_s": "3.6e+13", "log10_rate_constant_per_s": {"rev-vdW-DF2": [-11.4, -7.0, -3.8], "r²SCAN+rVV10": [-12.8, -8.1, -4.8], "optB88-vdW": [-11.6, -7.1, -4.0], "RPBE": [-11.0, -6.7, -3.6], "range": [1.8, 1.4, 1.2], "range_without_RPBE": [1.4, 1.1, 1.0]}}}, "in_rev-vdW-DF2": {"apart": {"CH2OH*": "C to 1 Al; O to 1 Al", "CH2*": "C to 2 Al", "OH*": "O to 2 Al"}, "along_the_path": {"before": {"eV_against_the_top_on_the_structures_mesh": -0.54, "parting_C1–O4_Å": 1.52, "bonded": "C to 1 Al; O to 1 Al"}, "top": {"eV_against_the_top_on_the_structures_mesh": 0.0, "parting_C1–O4_Å": 2.17, "bonded": "C to 1 Al; O to 1 Al"}, "after": {"eV_against_the_top_on_the_structures_mesh": -1.89, "parting_C1–O4_Å": 4.12, "bonded": "C to 2 Al; O to 1 Al"}}, "at_the_top": {"bonds_to_the_slab_Å": {"C1–Al(s)": [1.96], "O4–Al(s)": [1.81]}, "own_bonds_Å": {"C1–H2": 1.1, "C1–H3": 1.1, "O4–H5": 0.97}, "bader_charge_e": -1.29, "bader_charges_e": {"C1": -0.63, "H2": 0.04, "H3": 0.03, "O4": -1.28, "H5": 0.54}, "work_function_eV": {"clean": 4.22, "with_it": 4.01}, "largest_move_of_a_slab_atom_Å": 0.15, "wavenumbers_cm-1": "293i 107 117 138 362 482 524 535 616 720 867 1329 2988 3077 3649", "structure_Å": "C1 0.00 0.00 2.00; H2 0.77 -0.48 2.62; H3 -0.77 0.49 2.61; O4 -1.10 -1.86 1.91; H5 -1.87 -1.78 2.50; Al(s) 0.21 0.32 0.08; Al(s) -1.39 -2.08 0.14"}}, "run_times": ["a search for a fragment's poses with the learned potential PET-MAD (89 atoms): 220 s on 16 vCPUs (AMD EPYC).", "a search for a step's saddles with the learned potential PET-MAD (89 atoms): 1,503 s on 16 vCPUs (Intel Xeon).", "rev-vdW-DF2 search for a saddle and its ends in our DFT code, with the learned potential PET-MAD choosing the steps (89 atoms): 346 s on 16 vCPUs (AMD EPYC).", "rev-vdW-DF2 relaxation of a slab in our DFT code (84 atoms): 53 s on 16 vCPUs (Intel Xeon).", "rev-vdW-DF2 single point on a slab in our DFT code, with a search for lower electronic states, 3 runs (84 to 89 atoms): 25 to 567 s each on 16 vCPUs (AMD EPYC, Intel Xeon).", "r²SCAN+rVV10 single point on a slab in our DFT code, with a search for lower electronic states, 2 runs (84 to 89 atoms): 124 to 214 s each on 16 vCPUs (AMD EPYC, Intel Xeon).", "optB88-vdW single point on a slab in our DFT code, with a search for lower electronic states, 2 runs (84 to 89 atoms): 37 to 64 s each on 16 vCPUs (AMD EPYC).", "RPBE single point on a slab in our DFT code, with a search for lower electronic states, 2 runs (84 to 89 atoms): 33 to 58 s each on 16 vCPUs (AMD EPYC, Intel Xeon).", "searches for saddles and their ends with a learned potential, and not DFT (89 atoms): 12 s on one shared H100.", "rev-vdW-DF2 force constants of an adsorbate by finite differences in our DFT code (89 atoms): 355 s on 16 vCPUs (AMD EPYC)."]}